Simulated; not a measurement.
{"formula": "Pb3AlF9·H2O", "space_group": "P-1", "property": "lattice thermal conductivity", "of": {"temperature_K": 300}, "method": {"name": "the phonons' Boltzmann equation with three-phonon, four-phonon and isotope scattering, and wave-like tunnelling between branches, on forces from r²SCAN", "program": "The DFT code, phono3py 4.13 and FourPhonon 1.3, with our own scripts for the force constants", "known_error": "In our tests near 300 K, some in PBEsol, crystals that were too anharmonic for this method or had imaginary modes came out at 0.3 to 4 times the measured value."}, "notes": ["An element's sites are numbered in the order in which the structure lists them.", "Wavevectors q are in the reciprocal axes of the conventional cell.", "The vibrations are calculated without spin–orbit coupling, which can shift them with such heavy atoms.", "The remaining notes are on the crystal's structure and ground state.", "The gap of a halide in r²SCAN is typically 25 to 35% too narrow, by our tests.", "With spin–orbit coupling a gap in r²SCAN is usually too narrow, so it needn't be nearer the real one than the gap without."], "caution": "Some of these results are doubtful; see the notes after them.", "structure": {"cell": {"a": 5.645, "b": 5.87, "c": 12.663, "alpha": 99.12, "beta": 93.82, "gamma": 90.72}, "sites": [["Pb", "2i", 0.1884, 0.3775, 0.1343], ["Pb", "2i", 0.2301, 0.989, 0.3834], ["Pb", "2i", 0.2533, 0.5557, 0.6192], ["Al", "2i", 0.3011, 0.1218, 0.8074], ["O", "2i", 0.1605, 0.7207, 0.0174], ["H", "2i", 0.1, 0.8395, 0.0717], ["H", "2i", 0.3287, 0.7603, 0.0144], ["F", "2i", -0.0036, 0.2595, 0.51], ["F", "2i", 0.0256, 0.9842, 0.8336], ["F", "2i", 0.1292, 0.3775, 0.7919], ["F", "2i", 0.1617, 0.369, 0.3278], ["F", "2i", 0.231, 0.0185, 0.664], ["F", "2i", 0.3687, 0.2184, 0.9474], ["F", "2i", 0.4422, 0.7234, 0.2283], ["F", "2i", 0.4654, 0.8616, 0.8076], ["F", "2i", 0.4956, 0.2506, 0.5033]], "relaxed_in": "r²SCAN", "starting_structure": "a measured one from the Crystallography Open Database"}, "values": {"conductivity_W_per_m_K": null}, "ground_state": {"method": "r²SCAN", "program": "dft", "energy_above_hull_meV_per_atom": 0, "magnetic_order": "none"}, "notes_on_the_results": {"notes": ["The conductivity isn't settled, since at 300 K the calculated widths of its phonons are on average 14.4% of their frequencies, and we trust this perturbation theory only up to 8%. The fitted force constants give no imaginary phonon.", "The solution itself came to 0.78 W/(m K), as a mean over directions. That and the figures below may be far off, and count as no values. In our tests, crystals that were too anharmonic mostly came out at 0.4 to 0.9 times their measured conductivities, but CuI at 4 times. The force constants were fitted to the forces in 142 randomly displaced supercells, with Born charges found by perturbation theory with r²SCAN.", "By direction, the solution came to 0.87 W/(m K) along a, 0.74 along b and 0.72 along c, and its principal values are 0.71, 0.73 and 0.89. The lowest lies 28° from the normal to a and b.", "The heat capacity is 2.55 MJ/(m³ K). In displacements as large as classical thermal motion's, the cubic forces are 21% of the harmonic ones. The strongest bonds set that figure, which says little of a loosely held atom. Over all the modes, most of which carry little heat, the phonons' widths are on average 14.4% of their frequencies. Four-phonon collisions make 23% of the scattering of those that carry the heat.", "Half of the heat is carried by phonons below 30 cm⁻¹, and nine tenths below 370, in a spectrum that reaches 3516 and whose widest gap runs from 1658 to 3423. Half is carried by free paths of over 2.3 nm, in modes that hold 0.68% of the heat capacity. Half is carried by phonons that are faster than 1.3 km/s, and half by those that live longer than 2.0 ps. These medians follow whichever modes still carry the heat, so more scattering can raise them.", "By frequency, in steps of 50 cm⁻¹ from zero, the shares of the heat are 62, 11, 4, 3, 4, 3, 3, 4 and 2%, with 4% above 450. By branch, counted from the lowest at each wavevector, the first 6 carry 19, 21, 16, 2, 1 and 1%, and the other 90 together 39%.", "These are the 8 modes with the largest shares of the heat on this mesh of 147 wavevectors, each with its number of equivalent wavevectors, its frequency, speed and lifetime, and their joint share: branch 3 at q = (0, 0, 1/3), ×2, 30 cm⁻¹, 3.0 km/s, 4.6 ps, 5.4%; branch 3 at q = (1/7, 0, 0), ×2, 28 cm⁻¹, 2.8 km/s, 4.4 ps, 4.1%; branch 2 at q = (0, 1/7, 0), ×2, 18 cm⁻¹, 2.1 km/s, 8.5 ps, 4.1%; branch 2 at q = (1/7, 0, 0), ×2, 19 cm⁻¹, 2.1 km/s, 7.0 ps, 3.5%; branch 1 at q = (0, 1/7, 0), ×2, 15 cm⁻¹, 1.9 km/s, 7.2 ps, 3.0%; branch 3 at q = (0, 1/7, 0), ×2, 26 cm⁻¹, 2.8 km/s, 3.4 ps, 2.9%; branch 1 at q = (1/7, 0, 0), ×2, 17 cm⁻¹, 1.8 km/s, 7.2 ps, 2.6%; branch 1 at q = (0, 0, 1/3), ×2, 14 cm⁻¹, 1.4 km/s, 9.2 ps, 2.4%. The modes nearest Γ also stand for the longer waves that the mesh misses, so their shares, and those of the lowest frequencies, depend on the mesh. The four-phonon rates are sampled at random, so the lifetime and share of a mode that is scattered mostly that way can be far off.", "It would be 10% higher without four-phonon scattering, the same with one isotope of each element, and the same by relaxation times, which treat every collision as resisting the flow. Tunnelling between modes gives 72% of it, or 0.56 W/(m K), which is left out of the shares of the heat above. Our own correction for the longest sound waves, which phono3py's mesh samples poorly, gives 5% of the conductivity. In grains of 100 nm, whose walls scatter every phonon, it is 0.76 W/(m K), or 97% as much. That includes 0.56 W/(m K) of tunnelling, which was calculated again with the walls' scattering added to the modes' widths. Of the heat in those grains, tunnelling aside, half is carried below 32 cm⁻¹ and nine tenths below 376, and the lowest three branches carry 54%. With tunnelling, the conductivity within such a grain is 0.85 W/(m K) along a, 0.73 along b and 0.71 along c. Tunnelling isn't calculated again for the mean values without four-phonon scattering and with one isotope of each element, but is held at 0.56 W/(m K).", "By the fitted force constants, the lowest optical mode at Γ is 39 cm⁻¹, with 82% of its kinetic energy on Pb (30% on Pb2 and 30% on Pb3) and 14% on F; and the lowest mode of the waves that double the cell, at q = (0, 0, 1/2), is 18 cm⁻¹, with 80% of its kinetic energy on Pb (34% on Pb3 and 33% on Pb2) and 17% on F. Under 40 cm⁻¹ the fit can be off by tens of cm⁻¹, and can hide a weak instability. A mode can be low because its atoms are heavy, so these shares needn't show which atom is held most loosely.", "At 300 K its phonons are strongly damped. Heat then also shifts their frequencies, which is left out, and can change the value by a third or more. Hydrogen's zero-point motion is large, and its effect on the force constants is left out. In our test, r²SCAN gave LiH 1.5 times its measured conductivity, and NaH 3 times a pressed pellet's.", "A separate calculation of its harmonic spectrum, by frozen waves, found no imaginary mode at its own wavevectors."]}, "run_times": {"this_property": ["Drawing of randomly displaced supercells: 6 s on 4 vCPUs (Intel Xeon).", "r²SCAN single point, 122 runs: from 5 s (96 atoms, 3 k-points) to 62 s (160 atoms, 3 k-points) on 16 vCPUs, summing to 39 min.", "r²SCAN single point, 24 runs: from 19 s (128 atoms, 1 k-point) to 41 s (96 atoms, 2 k-points) on 4 vCPUs (Intel Xeon), summing to 14 min.", "r²SCAN DFPT permittivity and Born charges with their ground state (32 atoms, 24 k-points, further k-points of its own for the field's response): 27 s on 16 vCPUs (Intel Xeon).", "phono3py and FourPhonon, phonon Boltzmann transport with three-phonon scattering and randomly sampled four-phonon processes, after a fit of force constants to given forces (32 atoms, 147 three-phonon q-points): 29 min on 32 vCPUs (Intel Xeon).", "Together these used 27 vCPU-hours."]}}